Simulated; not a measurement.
{"formula": "YPSe3S", "space_group": "P-1", "property": "point defect", "of": {"defect": "interstitial H"}, "method": {"name": "HSE06 supercell at one k-point, with the atoms held where r²SCAN+rVV10 left them after a search in PBEsol, and corrected for its size", "program": "VASP 6.6.1, with our DFT code for the band gap and the permittivities, and pydefect 0.10.1 for the correction"}, "notes": ["Charges from +1 to −1 were calculated, in a supercell of 48 atoms whose images lie 11.0 Å apart. There, at one mean-value k-point, away from Γ, VASP relaxed eleven defect structures with PBEsol, and then, with r²SCAN+rVV10, the best at each charge that the defect held. A relaxation stops, often at its first step in the second functional, once it is predicted to gain under 4 meV more in the first or 8 meV in the second, and that gain is counted. One that runs out of steps may have up to 50 meV left. The size correction (after Kumagai and Oba) uses a static permittivity of 5.5 to 10.8 by axis.", "Only its likeliest places were calculated, so a lower one may have been missed. Only the nearest neighbours are listed, so longer bonds may be left out.", "The remaining notes are on the crystal's structure and ground state.", "The gap in r²SCAN+rVV10 is typically 20 to 30% too narrow, by our tests."], "caution": "The crystal's structure or ground state is in some doubt; see the notes after the results.", "values": {"host_band_gap_eV": 2.15, "stable_charges": [1, -1], "transition_levels": [{"charges": "+1/-1", "above_valence_band_eV": 1.61, "below_conduction_band_eV": 0.54}]}, "structure": {"cell": {"a": 6.664, "b": 6.819, "c": 7.162, "alpha": 84.92, "beta": 88.39, "gamma": 80.21}, "sites": [["Y", "2i", 0.2122, 0.1963, 0.0662], ["P", "2i", 0.3076, 0.7704, 0.7986], ["Se", "2i", 0.0753, 0.0421, 0.7341], ["Se", "2i", 0.1225, 0.533, 0.7679], ["Se", "2i", 0.4276, 0.2614, 0.3846], ["S", "2i", 0.3949, 0.7772, 0.0727]], "relaxed_in": "r²SCAN+rVV10", "starting_structure": "a calculated one from the Open Quantum Materials Database"}, "ground_state": {"method": "r²SCAN+rVV10", "program": "our DFT code", "energy_above_hull_meV_per_atom": 15, "magnetic_order": "none"}, "notes_on_the_results": {"notes": ["VASP then ran HSE06 on three of the defect's structures and on the perfect cell, with the atoms held. Those are the states that were stable in r²SCAN or might become so, and the hybrid hasn't tested any other charge. The valence-band top is the perfect cell's highest level, moved by r²SCAN's step from its k-point to the true top, and the gap of 2.1 eV is HSE06's by our DFT code.", "As the Fermi level rises through the gap, the defect's charge goes from +1 to −1. (+1/−1) lies 1.61 eV above the valence-band top and 0.54 eV below the conduction-band bottom. It takes more than one electron at once (negative U), and there the charge 0 lies 0.16 eV higher.", "Counting from the valence-band top, the study from r²SCAN+rVV10's energies, in the same gap, has (+1/−1) at 1.55 eV.", "At a charge of +1, it has 1 Se at 1.48 Å. At a charge of −1, it has 1 Se at 1.50 Å.", "The remaining notes are on the crystal's structure and ground state.", "Another structure of this formula, one from OQMD in space group P-1 too but with its atoms arranged differently, lies 13 meV per atom below the crystal."], "on_the_method": {"known_error": "This sort of defect wasn't checked systematically, but donors' levels deeper than 0.1 eV were 0.3 eV from measured ones on average, and anion vacancies' 0.5 eV."}}, "run_times": {"this_property": ["Our DFT code, r²SCAN single point (12 atoms, 36 k-points): 11 s on 4 vCPUs (AMD EPYC).", "Our DFT code, r²SCAN single point (12 atoms, 140 k-points): 12 s on 16 vCPUs (AMD EPYC).", "Our DFT code, r²SCAN single point with band energies, 2 runs (12 atoms, 36 k-points): 9 s (bands at 66 k-points) and 17 s (bands at 126 k-points) on 16 vCPUs (AMD EPYC).", "Our DFT code, r²SCAN single point with band energies, 3 runs (12 atoms): from 16 s (60 k-points, bands at 4 k-points) to 18 s (36 k-points, bands at 15 k-points) on 4 vCPUs (AMD EPYC), summing to 51 s.", "Our DFT code, HSE06 single point with band energies (12 atoms, 36 k-points, bands at 5 k-points): 3.5 min on 16 vCPUs (AMD EPYC).", "Our DFT code, r²SCAN DFPT Γ-point phonons, permittivity and Born charges with their ground state (12 atoms, 48 k-points, further k-points of its own for the field's response): 71 s on 16 vCPUs (Intel Xeon).", "pydefect, finite-size charge corrections, 18 runs: 2 to 3 s each on 4 vCPUs, summing to 53 s.", "Its runs, timed or not, include those on the perfect crystal, and the semilocal search for the defect's structures."]}}